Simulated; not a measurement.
{"formula": "CuMnIn2Se4", "space_group": "I-42m", "property": "lattice thermal conductivity", "of": {"temperature_K": 300}, "method": {"name": "harmonic phonons by finite displacements in r²SCAN+rVV10", "program": "Our DFT code for the forces and phonopy 4.13 for the interpolation, with our own scripts for the force constants and sums", "known_error": "In our tests of r²SCAN, 11 of 136 crystals with a measured structure had an imaginary mode, and in 7 crystals whose lowest mode was at 20i to 73i cm⁻¹, VASP's lay within 9 cm⁻¹ of it."}, "notes": ["The electrons are smeared by 0.15 eV, which weakens any anomaly that comes from the Fermi surface.", "The k-points can move a metal's low modes far: in our tests a denser mesh raised one by half in one metal, and made a large imaginary one real in another.", "The remaining notes are on the crystal's structure and ground state.", "Without a U, r²SCAN+rVV10 can turn an insulating sulfide or selenide with moments into a metal, as r²SCAN did GaV₄S₈ in our tests, though most such metals had no gap in HSE06 either.", "r²SCAN+rVV10 can give a metal moments that are too large, or that the real one lacks, and can choose the wrong order."], "caution": "Some of these results are doubtful; see the notes after them.", "values": {"conductivity_W_per_m_K": null}, "structure": {"cell": {"a": 5.998, "c": 11.625}, "sites": [["Cu", "2a", 0, 0, 0], ["Mn", "2b", 0, 0, 0.5], ["In", "4d", 0, 0.5, 0.25], ["Se", "8i", 0.2433, 0.2433, 0.1102]], "relaxed_in": "r²SCAN+rVV10", "starting_structure": "a calculated one from the Alexandria database"}, "ground_state": {"method": "r²SCAN+rVV10", "program": "our DFT code", "energy_above_hull_meV_per_atom": 120, "magnetic_order": "ferromagnetic"}, "notes_on_the_results": {"notes": ["No conductivity was calculated, since the Boltzmann equation needs every phonon to be real.", "The imaginary modes weren't calculated again with more k-points, although too few can make one where the bands are steep.", "There are imaginary modes at 2 of the 4 wavevectors that were calculated. The lowest calculated mode is 85i cm⁻¹ at Γ. It has 100% of its kinetic energy on Se, and moves the atoms mostly perpendicular to c. Se moves furthest. So in r²SCAN the crystal would distort at 0 K, but that functional can invent such a mode in a magnetic metal. In our test it gave a stable ferromagnet (hcp Co) a mode of about 250i cm⁻¹ in two codes, where PBEsol has a real one at 266 cm⁻¹."]}, "run_times": {"this_property": ["Our DFT code, r²SCAN+rVV10 single point, 35 runs (spin-polarised): from 19 s (8 atoms, 576 k-points) to 3.0 min (16 atoms, 288 k-points) on 16 vCPUs (AMD EPYC), summing to 72 min.", "phonopy, phonon spectrum and thermal properties from given force constants (8 atoms): 2 s on 4 vCPUs (Intel Xeon).", "phonopy, phonon density of states from given force constants (8 atoms): 1 s on 4 vCPUs (Intel Xeon).", "Together these used 19 vCPU-hours."]}}